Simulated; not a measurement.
{"material": "amorphous SiO₂/largely crystalline HfO₂ with an oxide layer of 75% La and 25% Ga", "family": "dipole layers between amorphous silica and largely crystalline hafnia", "design": {"dopant": "La", "codopant": "Ga", "share": 25}, "added_cations_1e14_per_cm2": {"Ga": 1.81, "La": 5.44}, "method": "Learned potentials made this structure. NEP89 quenched the two films, and PET-MAD relaxed them, and then, with every mass set to 25 u, melted the middle of the stack at 5000 K, held it at 3200 K for 4.5 ps, cooled it to 1400 K in 9 ps and then to 100 K, and relaxed it. r²SCAN at 500 eV (PAW, Γ point, dipole correction) then relaxed it for up to 12 steps, towards 0.12 eV/Å. Atoms tagged 0 stayed where the potentials put them, and those tagged 2 moved as one body. The undoped stacks' and crystalline oxides' values were calculated beforehand in the DFT code, with the same PAW files. A threshold shift is the vacuum step of a blank, which is the same stack with a layer of HfO₂, less this stack's.", "check_against_measurements": "This method missed its check: for six elements, differences between mean shifts were 0.32 V off, where 0.25 was allowed and predicting no change gives 0.44. That supports a large change's direction, and not its size. The other quantities are unchecked. No measured shift was compared for Ga.", "limits": "There is no silicon channel, gate metal or fixed charge, and the layer was put at the interface by hand. The potentials have no explicit long-range electrostatics. PET-MAD's energies favour large dipoles more than r²SCAN's do, so it probably exaggerates differences between layers. The slab's free faces can set its gap. The melt's height is fixed by an assumed volume for each oxide, which the added thickness mostly repeats.", "note": "This is one small glass. Its step scatters from glass to glass by 0.6 to 1.2 V, depending on the layer, so only the mean of many is a prediction. A state's shares are as the DFT code divides it among the atoms, and another division would give other shares.", "zero_of_the_shifts": "The blank only adds HfO₂ to HfO₂, which should shift nothing, yet its vacuum step lies 0.26 ± 0.05 V from that of the stack with no layer, for an unknown cause. So the zero of these shifts is unsure by about that much, and those from the blank were mostly more negative than the measured ones.", "threshold_shift_of_all_cells_V": {"mean": -0.557, "standard_error": 0.062, "cells": 128, "mean_from_the_stack_with_no_layer": -0.292}, "r2SCAN": {"vacuum_step_hafnia_less_silica_eV": -0.048, "slab_gap_eV": 3.57, "highest_filled_state_shares": {"Si": 0.0, "O": 0.93, "Hf": 0.02, "La": 0.03, "Ga": 0.01}, "lowest_empty_state_shares": {"Si": 0.41, "O": 0.58, "Hf": 0.0, "La": 0.01, "Ga": 0.0}, "threshold_shift_V": -1.731, "largest_force_left_eV_per_angstrom": 0.11, "dopants": {"Ga": {"effective_coordination_number": 3.89, "oxygen_bond_angstrom": 1.863, "share_of_its_oxygens_on_Si": 0.25, "share_of_its_oxygens_on_Hf": 0.38}, "La": {"effective_coordination_number": 4.75, "oxygen_bond_angstrom": 2.399, "share_of_its_oxygens_on_Si": 0.39, "share_of_its_oxygens_on_Hf": 0.57}}, "Si_O_Si_bridges": 42, "oxygens_on_one_Si": 11, "O_O_bonds": 0}, "structure_from_the_learned_potentials": {"cell_angstrom": [10.5, 10.5, 29.0], "elements": "Si O O Si O O O O O O O O O O Si O O O O Si O Si O Si O O O Si O O Si O Si Si O O O O O Si O O Si Si Si Si Si O O O O O O Si Si O O O Si Si Si Si O O O O O O Si Si O O O O O Hf O O Hf Hf O O O Hf Hf O Hf O Hf O O Hf O O O O O O O O O O Hf Hf O Hf O Hf Hf Hf O O Hf O O O O O O O O Hf O O O O O O Hf O O Hf O Hf Hf O Hf O Hf Hf Hf O O O La La Ga La La O O O O O O O La O O La Ga O O O", "tags": "01100000110010110111111101010010011001101110101111100110110000110000011012222112121222122211122222122121112111112111221112112121122211112221212211111111111111111111", "positions_angstrom": [[5.218, 5.362, 7.814], [3.978, 2.509, 11.968], [3.673, 2.793, 9.484], [4.324, 3.213, 5.925], [1.137, 1.319, 5.74], [6.629, 0.207, 5.943], [0.399, 10.289, 7.895], [4.559, 6.758, 7.255], [10.197, 6.763, 9.693], [6.931, 1.833, 13.538], [2.836, 3.386, 5.283], [2.194, 7.564, 6.47], [9.409, 6.558, 15.358], [7.838, 1.337, 8.06], [2.269, 2.154, 8.978], [1.706, 4.072, 11.622], [4.456, 1.588, 6.053], [9.356, 9.415, 9.842], [6.57, 5.749, 11.843], [6.869, 0.276, 13.176], [5.388, 5.729, 9.367], [6.531, 0.541, 8.947], [5.834, 1.246, 10.236], [4.835, 2.46, 10.572], [0.028, 6.51, 5.322], [7.783, 10.405, 11.862], [10.154, 7.907, 7.476], [0.081, 5.528, 14.81], [5.563, 3.87, 5.048], [4.366, 4.037, 7.347], [2.651, 9.68, 9.554], [4.326, 9.26, 6.102], [7.028, 4.199, 5.75], [9.937, 5.441, 8.935], [3.278, 4.009, 13.886], [3.38, 8.829, 8.467], [7.637, 2.713, 5.959], [3.452, 9.709, 10.966], [5.266, 10.31, 13.0], [1.472, 2.885, 6.019], [3.997, 5.165, 11.562], [7.956, 7.845, 11.355], [6.78, 7.271, 12.333], [0.607, 7.782, 6.152], [3.177, 3.948, 12.306], [0.201, 0.11, 6.273], [8.004, 9.307, 10.694], [5.937, 3.625, 10.631], [6.945, 9.591, 9.51], [8.783, 10.103, 18.337], [1.231, 8.885, 9.769], [1.792, 2.91, 7.611], [9.182, 0.542, 5.962], [5.461, 5.135, 10.867], [0.412, 3.267, 11.03], [9.522, 5.233, 7.372], [7.493, 10.043, 14.492], [2.611, 0.608, 8.846], [10.381, 8.952, 8.708], [7.81, 1.194, 6.458], [5.103, 0.162, 6.495], [3.623, 8.076, 7.041], [1.086, 2.151, 10.067], [10.089, 4.136, 9.822], [5.194, 0.178, 8.102], [0.514, 9.245, 5.438], [6.644, 5.122, 7.045], [0.252, 3.848, 5.546], [9.777, 5.136, 5.784], [4.3, 9.166, 12.259], [9.81, 4.094, 15.095], [8.309, 4.967, 5.063], [0.232, 2.047, 19.883], [5.409, 8.523, 22.127], [5.41, 5.804, 21.942], [1.912, 7.058, 23.524], [1.911, 5.805, 21.942], [7.092, 1.87, 19.922], [8.749, 5.847, 19.729], [5.407, 1.803, 23.516], [7.084, 9.851, 20.296], [3.657, 0.51, 23.88], [0.182, 9.971, 20.188], [7.158, 9.64, 22.413], [0.159, 4.396, 22.43], [1.906, 3.278, 22.134], [3.377, 8.654, 18.581], [7.155, 2.95, 23.95], [8.906, 1.803, 23.518], [8.908, 3.281, 22.137], [5.355, 1.967, 18.047], [3.739, 3.349, 18.467], [5.46, 4.647, 18.263], [7.158, 8.204, 23.946], [1.902, 0.554, 21.929], [8.912, 5.809, 21.948], [8.905, 0.556, 21.929], [1.91, 8.525, 22.126], [9.193, 7.576, 18.829], [0.156, 2.949, 23.951], [5.407, 0.552, 21.928], [3.721, 3.611, 16.422], [3.658, 4.393, 22.423], [1.877, 0.923, 19.811], [0.108, 5.097, 20.15], [5.423, 5.777, 19.889], [3.66, 8.206, 23.945], [2.005, 5.902, 19.813], [7.097, 3.198, 18.281], [8.85, 8.508, 15.006], [5.419, 8.052, 11.852], [3.687, 4.584, 20.314], [5.409, 7.056, 23.525], [2.133, 4.691, 18.309], [3.411, 8.01, 16.781], [6.916, 3.311, 16.205], [7.155, 0.508, 23.885], [3.662, 5.761, 23.897], [3.696, 1.919, 20.016], [5.355, 9.543, 18.332], [3.675, 0.421, 15.744], [3.659, 9.641, 22.409], [7.177, 4.561, 20.296], [3.877, 7.049, 19.664], [7.16, 5.762, 23.903], [1.496, 7.637, 18.951], [8.91, 8.527, 22.135], [1.858, 10.11, 18.075], [8.974, 0.996, 19.792], [5.409, 3.277, 22.131], [0.167, 5.762, 23.906], [1.905, 1.803, 23.517], [8.851, 2.234, 18.103], [5.388, 0.671, 19.751], [7.296, 8.72, 18.527], [6.897, 7.071, 19.603], [0.16, 9.643, 22.411], [0.154, 0.508, 23.886], [8.912, 7.06, 23.531], [0.044, 8.957, 18.275], [7.158, 4.395, 22.428], [3.573, 9.915, 20.264], [3.656, 2.95, 23.946], [0.163, 8.206, 23.944], [0.236, 3.463, 17.489], [7.141, 5.609, 15.877], [2.094, 0.837, 16.515], [9.384, 2.025, 14.259], [0.955, 7.812, 12.275], [9.998, 2.689, 12.173], [0.442, 5.954, 13.299], [9.998, 8.871, 13.438], [8.436, 4.897, 17.994], [4.817, 6.104, 15.314], [0.596, 1.587, 15.793], [3.241, 8.556, 13.289], [5.04, 2.226, 15.205], [1.451, 5.462, 15.707], [7.142, 7.357, 13.885], [4.877, 8.555, 15.363], [3.262, 5.116, 15.432], [2.173, 2.056, 17.996], [7.178, 8.031, 16.588], [10.169, 9.071, 16.34]]}, "structure_after_r2SCAN": {"cell_angstrom": [10.5, 10.5, 29.0], "elements": "Si O O Si O O O O O O O O O O Si O O O O Si O Si O Si O O O Si O O Si O Si Si O O O O O Si O O Si Si Si Si Si O O O O O O Si Si O O O Si Si Si Si O O O O O O Si Si O O O O O Hf O O Hf Hf O O O Hf Hf O Hf O Hf O O Hf O O O O O O O O O O Hf Hf O Hf O Hf Hf Hf O O Hf O O O O O O O O Hf O O O O O O Hf O O Hf O Hf Hf O Hf O Hf Hf Hf O O O La La Ga La La O O O O O O O La O O La Ga O O O", "tags": "01100000110010110111111101010010011001101110101111100110110000110000011012222112121222122211122222122121112111112111221112112121122211112221212211111111111111111111", "positions_angstrom": [[5.218, 5.362, 7.814], [3.868, 2.543, 11.958], [3.656, 2.755, 9.482], [4.324, 3.213, 5.925], [1.137, 1.319, 5.74], [6.629, 0.207, 5.943], [0.399, 10.289, 7.895], [4.559, 6.758, 7.255], [10.207, 6.735, 9.681], [6.535, 1.933, 13.245], [2.836, 3.386, 5.283], [2.194, 7.564, 6.47], [9.041, 6.715, 15.154], [7.838, 1.337, 8.06], [2.248, 2.144, 8.965], [1.562, 4.073, 11.521], [4.456, 1.588, 6.053], [9.384, 9.363, 9.907], [6.39, 5.776, 11.911], [6.632, 0.357, 13.051], [5.439, 5.732, 9.35], [6.526, 0.564, 8.94], [5.815, 1.248, 10.23], [4.797, 2.442, 10.604], [0.028, 6.51, 5.322], [7.606, 10.388, 11.8], [10.154, 7.907, 7.476], [-0.338, 5.641, 14.591], [5.563, 3.87, 5.048], [4.366, 4.037, 7.347], [2.622, 9.736, 9.483], [4.326, 9.26, 6.102], [7.028, 4.199, 5.75], [9.896, 5.416, 8.94], [3.094, 4.165, 13.747], [3.38, 8.829, 8.467], [7.637, 2.713, 5.959], [3.404, 9.923, 10.874], [5.096, 10.216, 12.95], [1.472, 2.885, 6.019], [3.857, 5.161, 11.383], [7.79, 7.812, 11.232], [6.553, 7.361, 12.196], [0.607, 7.782, 6.152], [3.033, 3.99, 12.181], [0.201, 0.11, 6.273], [7.956, 9.3, 10.658], [5.878, 3.627, 10.651], [6.997, 9.604, 9.399], [8.274, 10.301, 18.11], [1.238, 8.892, 9.724], [1.792, 2.91, 7.611], [9.182, 0.542, 5.962], [5.38, 5.134, 10.847], [0.299, 3.208, 10.962], [9.522, 5.233, 7.372], [7.358, 10.346, 14.411], [2.578, 0.616, 8.686], [10.381, 8.952, 8.708], [7.81, 1.194, 6.458], [5.103, 0.162, 6.495], [3.623, 8.076, 7.041], [1.049, 2.102, 10.031], [9.985, 4.082, 9.77], [5.194, 0.178, 8.102], [0.514, 9.245, 5.438], [6.644, 5.122, 7.045], [0.252, 3.848, 5.546], [9.777, 5.136, 5.784], [4.134, 9.153, 12.108], [9.352, 4.25, 14.96], [8.309, 4.967, 5.063], [-0.289, 2.24, 19.623], [4.86, 8.748, 21.901], [4.861, 6.029, 21.717], [1.363, 7.283, 23.298], [1.362, 6.03, 21.717], [6.551, 2.075, 19.715], [8.206, 6.045, 19.514], [4.858, 2.028, 23.29], [6.552, 10.061, 20.063], [3.108, 0.735, 23.655], [-0.351, 10.185, 19.985], [6.609, 9.866, 22.187], [-0.39, 4.621, 22.204], [1.357, 3.503, 21.908], [2.855, 8.83, 18.36], [6.606, 3.175, 23.724], [8.356, 2.028, 23.293], [8.359, 3.506, 21.912], [4.839, 2.139, 17.829], [3.224, 3.544, 18.26], [4.933, 4.831, 18.057], [6.609, 8.43, 23.721], [1.353, 0.78, 21.704], [8.364, 6.034, 21.723], [8.356, 0.781, 21.704], [1.362, 8.75, 21.9], [8.674, 7.778, 18.653], [-0.393, 3.175, 23.726], [4.858, 0.777, 21.703], [3.24, 3.769, 16.231], [3.109, 4.618, 22.197], [1.371, 1.124, 19.601], [-0.432, 5.286, 19.909], [4.885, 5.975, 19.67], [3.111, 8.432, 23.719], [1.474, 6.085, 19.59], [6.559, 3.391, 18.078], [8.546, 8.676, 14.852], [5.215, 8.065, 11.558], [3.148, 4.78, 20.093], [4.86, 7.282, 23.3], [1.62, 4.888, 18.077], [2.882, 8.163, 16.569], [6.408, 3.501, 15.987], [6.606, 0.733, 23.66], [3.113, 5.986, 23.672], [3.182, 2.122, 19.816], [4.835, 9.706, 18.072], [3.18, 0.593, 15.508], [3.11, 9.866, 22.183], [6.636, 4.764, 20.078], [3.342, 7.228, 19.432], [6.61, 5.987, 23.677], [0.977, 7.828, 18.762], [8.36, 8.753, 21.909], [1.362, 10.297, 17.886], [8.433, 1.193, 19.564], [4.86, 3.502, 21.905], [-0.382, 5.987, 23.68], [1.356, 2.028, 23.291], [8.301, 2.423, 17.89], [4.858, 0.86, 19.518], [6.795, 8.913, 18.311], [6.356, 7.259, 19.354], [-0.389, 9.868, 22.185], [-0.395, 0.733, 23.66], [8.362, 7.285, 23.305], [-0.456, 9.147, 18.129], [6.609, 4.62, 22.202], [3.049, 10.112, 20.036], [3.107, 3.176, 23.721], [-0.386, 8.431, 23.719], [-0.279, 3.628, 17.339], [6.767, 5.777, 15.662], [1.616, 0.977, 16.331], [8.968, 2.147, 14.118], [0.648, 7.831, 12.149], [9.852, 2.611, 12.055], [-0.056, 5.954, 13.036], [9.714, 8.952, 13.288], [7.913, 5.089, 17.783], [4.444, 6.297, 15.166], [0.118, 1.732, 15.636], [3.03, 8.516, 13.059], [4.584, 2.385, 14.999], [1.069, 5.63, 15.415], [6.796, 7.65, 13.738], [4.47, 8.723, 15.273], [2.892, 5.312, 15.277], [1.68, 2.233, 17.783], [6.767, 8.213, 16.388], [9.824, 9.25, 16.184]]}, "run_times": ["melt and quench of 2 cells with the learned potential PET-MAD, 64 runs (164 atoms): 2,234 to 7,259 s each on 4 vCPUs (AMD EPYC, Intel Xeon).", "r²SCAN relaxation, 128 runs (164 atoms): 120 to 1,363 s each on 16 vCPUs (AMD EPYC, Intel Xeon).", "HSE06 single point, 4 runs (164 atoms): 431 to 812 s each on 16 vCPUs (AMD EPYC, Intel Xeon)."]}